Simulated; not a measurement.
{"formula": "La4AuGeN", "space_group": "Cmcm", "property": "Mössbauer parameters", "of": {"nucleus": "197Au"}, "method": {"name": "r²SCAN", "program": "dft", "known_error": "Those of linear gold(I) were 11 to 38% too small, and those of square-planar gold(III) up to 1.9 mm/s off, most of all where the measured one is near zero."}, "notes": ["Spin–orbit coupling is left out, which can move the gradients at and beside Au. In our tests it moved some heavy elements' by next to nothing, and Bi's in Bi₂Se₃ by over half.", "The line was fitted to shifts from −1.47 to +2.45 mm/s, so one outside that range may be further off."], "caution": "The crystal's structure or ground state is in some doubt; see the notes after the results.", "values": {"sites": {"Au": {"isomer_shift_mm_per_s": null, "quadrupole_splitting_mm_per_s": 6.19, "Vzz_1e21_V_per_m2": 58.4, "asymmetry": 0.04, "Vzz_axis": "along b (towards a neighbouring La)"}}}, "structure": {"cell": {"a": 7.134, "b": 15.264, "c": 7.113}, "sites": [["La", "4c", 0, 0.0702, 0.25], ["La", "4c", 0, 0.4239, 0.25], ["La", "8d", 0.25, 0.25, 0], ["Au", "4c", 0, 0.8838, 0.25], ["Ge", "4c", 0, 0.6238, 0.25], ["N", "4c", 0, 0.2587, 0.25]], "relaxed_in": "r²SCAN", "starting_structure": "a calculated one from the Alexandria database"}, "ground_state": {"method": "r²SCAN", "program": "dft", "energy_above_hull_meV_per_atom": 57, "magnetic_order": "none"}, "notes_on_the_results": {"notes": ["The parameters are for atoms at rest. Velocities are for the γ ray of 77.3 keV. The splitting has the sign of eQVzz, for the ground level's tabulated quadrupole moment Q of +547 mb (Stone, IAEA, INDC(NDS)-0833, 2021).", "At Au the isomer shift comes out as +6.92 mm/s.", "By Löwdin's projections in the DFT code, Au's d orbitals hold 9.55 electrons, and dxy + dx²−y² − (dxz + dyz)/2 − dz² is +0.06, with z along the axis of Vzz. These counts move charge from anions to cations, so they compare only between sites with like neighbours, and to about 0.03 electron. A positive imbalance makes Vzz more positive, but uneven p orbitals, which aren't counted, often outweigh it.", "The isomer shift is against a source in Pt, from the density at the nucleus by a straight line that is fitted to the measured shifts of 12 sites. It misses those by nearly a fifth of their range, so the shift isn't given as a value.", "The remaining notes are on the crystal's structure and ground state.", "The ground state's bands, in r²SCAN, touch or overlap only slightly, and that functional can close a real gap."]}, "run_times": {"this_property": ["r²SCAN single point with electric field gradients (14 atoms, 504 k-points): 3.0 min on 4 vCPUs (Intel Xeon).", "r²SCAN single point with electric field gradients on a coarser k-mesh as a check (14 atoms, 256 k-points): 76 s on 4 vCPUs (Intel Xeon).", "r²SCAN single point (14 atoms, 256 k-points): 33 s on 16 vCPUs (Intel Xeon).", "Together these used 26 vCPU-minutes."]}}